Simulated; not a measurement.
{"formula": "VO2F", "space_group": "Cc", "property": "Pockels effect", "method": {"name": "r²SCAN perturbation theory for χ⁽²⁾, the Raman tensors, the Born charges and the vibrations at Γ, in a clamped cell at 0 K and at low optical frequency", "program": "The DFT code, with our own scripts for combining those by Veithen, Gonze and Ghosez's formula", "known_error": "In our tests on ten bulk crystals with gaps over 1.5 eV in r²SCAN, a main entry was typically 16% from the measured one and 0.6 to 1.3 times it, but three or four times off against films of AlN and GaN, and other entries were rougher."}, "notes": ["r is in Voigt's notation, with x along a, y along b and z normal to both. Symmetry gives the entries that aren't listed, and all change sign in the inverted crystal.", "Each largest value is over all polarisations of the light and directions of the field. The field's sense, which isn't given, is the one that makes r positive, and its parts' signs follow that.", "A field E changes the refractive index n by −n³rE/2.", "The electrons' and the ions' parts are given for the six largest entries only.", "The remaining notes are on the crystal's structure and ground state.", "The gap in r²SCAN is typically 20 to 30% too narrow, by our tests."], "values": {"largest_r_pm_per_V": 106, "largest_n3r_pm_per_V": 1597, "largest_n3r_over_the_permittivity_along_the_field_pm_per_V": 44.5, "of_the_largest_r": {"light_polarised": "at θ = 20° from z and φ = 180° from x", "field": "at θ = 34° from z and φ = 180° from x", "electrons_part_pm_per_V": 5.57, "ions_part_pm_per_V": 101.0, "clamped_permittivity_along_the_field": 63.1, "vibrations_that_give_most": [{"frequency_cm-1": 187, "part_pm_per_V": 50.0, "kinetic_energy": "56% on O, 24% on V and 20% on F"}, {"frequency_cm-1": 166, "part_pm_per_V": 22.5, "kinetic_energy": "45% on F, 41% on O and 13% on V"}, {"frequency_cm-1": 271, "part_pm_per_V": 10.7, "kinetic_energy": "77% on O and 16% on V"}]}, "of_the_largest_n3r_over_the_permittivity": {"light_polarised": "at θ = 25° from z and φ = 180° from x", "field": "at θ = 36° from z and φ = 0° from x", "refractive_index": 2.476, "r_pm_per_V": 35.2, "electrons_part_pm_per_V": 3.43, "ions_part_pm_per_V": 31.7, "clamped_permittivity_along_the_field": 12.0, "vibrations_that_give_most": [{"frequency_cm-1": 187, "part_pm_per_V": 17.4, "kinetic_energy": "56% on O, 24% on V and 20% on F"}, {"frequency_cm-1": 166, "part_pm_per_V": 4.97, "kinetic_energy": "45% on F, 41% on O and 13% on V"}]}, "r_pm_per_V": {"r33": 79.2, "r31": -49.5, "r53": -26.0, "r51": 25.6, "r23": 19.4, "r42": 10.8, "r13": 10.1, "r21": -9.52, "r62": 6.05, "r11": 4.47}, "electrons_parts_pm_per_V": {"r33": 6.4, "r31": -0.7, "r53": 0.23, "r51": 2.03, "r23": 2.2, "r42": 2.17}, "ions_parts_pm_per_V": {"r33": 72.8, "r31": -48.8, "r53": -26.2, "r51": 23.6, "r23": 17.2, "r42": 8.63}, "refractive_indices_for_light_polarised": {"at θ = 54° from z and φ = 0° from x": 1.966, "along b": 2.125, "at θ = 36° from z and φ = 180° from x": 2.5}}, "structure": {"cell": {"a": 8.98, "b": 4.993, "c": 5.162, "beta": 122.59}, "sites": [["V", "4a", 0, 0.2336, 0], ["O", "4a", -0.0011, 0.0371, 0.7016], ["O", "4a", 0.2006, 0.3321, 0.1955], ["F", "4a", 0.4137, 0.0355, 0.6915]], "relaxed_in": "r²SCAN", "starting_structure": "a calculated one from the Materials Project"}, "ground_state": {"method": "r²SCAN", "program": "dft", "energy_above_hull_meV_per_atom": 4, "magnetic_order": "none"}, "notes_on_the_results": {"notes": ["The electrons' response keeps r²SCAN's own gap, which is about 1.8 eV on its k-mesh, though a mesh can miss the band edges. The cell is clamped, as above its acoustic resonances, so the part that a piezoelectric strain adds is left out.", "The product n³r is largest for about the same light and field as r."]}, "run_times": {"this_property": ["r²SCAN DFPT Raman tensors and χ⁽²⁾ with their ground state (8 atoms, 5×5×5 k-mesh, 6×6×6 k-mesh for the density and further k-points of its own for the field's response): 1.7 min on 16 vCPUs (AMD EPYC).", "r²SCAN DFPT Γ-point phonons, permittivity and Born charges with their ground state (8 atoms, 144 k-points, further k-points of its own for the field's response): 34 s on 16 vCPUs (AMD EPYC).", "Together these used 36 vCPU-minutes."]}}